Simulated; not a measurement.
{"formula": "NaBa3SbS6", "space_group": "R-3c", "property": "electric field gradients and quadrupole couplings", "method": {"name": "r²SCAN+rVV10", "program": "dft", "known_error": "In our tests on 74 crystals, 83 quadrupole couplings of various elements lay typically 10% from the measured ones, and within 25% four times in five, though small ones can be far off."}, "notes": ["The gradients are for atoms at rest. Vzz is the tensor's principal value of largest size. A coupling is the size of eQVzz/h, for the isotope's tabulated quadrupole moment Q (Stone, IAEA, INDC(NDS)-0833, 2021).", "Spin–orbit coupling is left out, which can move the gradients at and beside Sb. In our tests it moved some heavy elements' by next to nothing, and Bi's in Bi₂Se₃ by over half.", "The remaining notes are on the crystal's structure and ground state.", "Without spin–orbit coupling, a narrow gap in r²SCAN+rVV10 of a compound of Sb, Te, Hg or Tl can be too wide as well as too narrow."], "structure": {"cell": {"a": 11.959, "c": 14.221}, "sites": [["Na", "6a", 0, 0, 0.25], ["Ba", "18e", 0.3744, 0, 0.25], ["Sb", "6b", 0, 0, 0], ["S", "36f", 0.0279, 0.1831, 0.3952]], "relaxed_in": "r²SCAN+rVV10", "starting_structure": "a guess, made by putting other elements into another crystal's structure, and relaxing or resizing it with learned potentials"}, "values": {"sites": {"Na": {"Vzz_1e21_V_per_m2": -0.53, "asymmetry": 0.0, "isotope": "23Na", "quadrupole_coupling_size_MHz": 1.32, "highest_NQR_line_MHz": 0.662}, "Ba": {"Vzz_1e21_V_per_m2": -7.79, "asymmetry": 0.15, "isotope": "137Ba", "quadrupole_coupling_size_MHz": 44.5, "highest_NQR_line_MHz": 22.3}, "Sb": {"Vzz_1e21_V_per_m2": -0.34, "asymmetry": 0.0, "Vzz_axis": "along c", "isotope": "121Sb", "quadrupole_coupling_size_MHz": 4.43, "highest_NQR_line_MHz": 1.33}, "S": {"Vzz_1e21_V_per_m2": 14.1, "asymmetry": 0.1, "isotope": "33S", "quadrupole_coupling_size_MHz": 23.6, "highest_NQR_line_MHz": 11.8}}}, "ground_state": {"method": "r²SCAN+rVV10", "program": "dft", "energy_above_hull_meV_per_atom": 0, "magnetic_order": "none"}, "notes_on_the_results": {"notes": ["By Löwdin's projections, Sb's p orbital along the axis of Vzz holds 0.82 electrons, and the two across it 0.81 each on average. These counts move charge from anions to cations, so they compare only between sites with like neighbours, and to about 0.03 electron. In our tests an imbalance of under 0.2 electron followed the gradient poorly."]}, "run_times": {"this_property": ["r²SCAN+rVV10 single point with electric field gradients (22 atoms, 80 k-points): 7 s on 16 vCPUs (AMD EPYC).", "r²SCAN+rVV10 single point (22 atoms, 80 k-points): 14 s on 16 vCPUs (Intel Xeon).", "Together these used 5.6 vCPU-minutes."]}}